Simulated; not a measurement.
{"formula": "TmCo2Si2", "space_group": "I4/mmm", "property": "orbital make-up of the electronic states", "method": {"name": "r²SCAN, with Löwdin's projections of the states", "program": "our DFT code", "known_error": "In our tests on 61 crystals, our DFT code and VASP agreed within 0.05 eV on a centre and 1 point on a share nine times in ten, but another choice of orbitals often changes a share by 10 to 60% of itself, and typically moves a centre by 0.1 eV, or by 0.3 for an early metal's d and 0.7 for a metal's p."}, "notes": ["Our DFT code projects the states on free atoms' orbitals, made orthogonal by Löwdin's method, and our own script averages over energy, so counts and shares are approximate.", "A shell's centre is the mean energy of the middle 80% of its filled states, over all its element's atoms, and its marks are the means around their 10% and 90% points. Its count includes its share of the bonds, so a formally empty shell has one too.", "Energies are from the Fermi level, and states are counted down to −12 eV, or −17 for Tm 5d and Si 3p. A shell may have gaps between its marks, so its centre is a mean and needn't be a level. Weight in a distant band can pull a mark far out, and the centre too.", "Densities of states are of both spins, and are converged to about 5%, except beside narrow peaks and in dips. Those at the Fermi level are averaged over about 0.1 eV, so beside a steep edge they take in its tail.", "The rest of the states lies in shells that aren't named, such as most elements' outer s, or in no orbital, as between the atoms. Most metals' empty p shells aren't projected on, so their neighbours' counts and shares take in part of that weight.", "The d shell of Tm is wide enough to take in part of the neighbours' states, so its weight in the filled states and at the Fermi level can be too high.", "The remaining notes are on the crystal's structure and ground state.", "Tm is calculated as trivalent, with its 4f electrons held in the core, so their moment and levels are left out. Its PAW file is pslibrary's, regenerated with an added f projector that was set by agreement with VASP."], "values": {"filled_shells": {"Tm 5d": {"electrons_per_atom": 2.3, "centre_eV": -3.27, "lower_mark_eV": -8.7, "upper_mark_eV": -0.6}, "Co 3d": {"electrons_per_atom": 8.0, "centre_eV": -2.21, "lower_mark_eV": -4.1, "upper_mark_eV": -1.0}, "Si 3p": {"electrons_per_atom": 3.0, "centre_eV": -3.9, "lower_mark_eV": -6.7, "upper_mark_eV": -1.7}}, "states_at_the_fermi_level_per_eV_per_atom": 0.4, "mean_states_per_eV_per_atom_in_ranges_from_the_fermi_level": {"−1.5 to 0 eV": 0.74, "−0.3 to 0 eV": 0.35, "0 to 0.3 eV": 0.53, "0 to 1.5 eV": 0.53}, "shares_at_the_fermi_level_percent": {"Co 3d": 54, "Tm 5d": 21, "Si 3p": 16, "the rest": 10}, "states_at_the_fermi_level_per_eV_per_atom_of_its_element": {"Tm 5d": 0.41, "Co 3d": 0.54, "Si 3p": 0.16}}, "structure": {"cell": {"a": 3.82, "c": 9.63}, "sites": [["Tm", "2a", 0, 0, 0], ["Co", "4d", 0, 0.5, 0.25], ["Si", "4e", 0, 0, 0.3723]], "relaxed_in": "r²SCAN", "starting_structure": "a calculated one from the Materials Project"}, "ground_state": {"method": "r²SCAN", "program": "our DFT code", "energy_above_hull_meV_per_atom": 0, "magnetic_order_without_4f_moments": "none"}, "notes_on_the_results": {"notes": ["Within 1.5 eV of the Fermi level the density of states, per eV and atom and averaged over about 0.1 eV, is highest (1.66) at the lower end of that range. Within 1.5 eV of the Fermi level it is lowest (0.26) at the upper end of that range."]}, "run_times": {"this_property": ["Our DFT code, r²SCAN single point with density of states (5 atoms, 10×10×10 k-mesh, 19×19×19 k-mesh for the density of states): 28 s on 4 vCPUs (AMD EPYC)."]}}